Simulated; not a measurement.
{"formula": "BaTiSi3O9", "space_group": "P-6c2", "property": "the elastic constants, and the bulk, shear and Young's moduli", "method": {"name": "small strains, starting from the crystal as relaxed in revPBE", "program": "our DFT code", "run_in": "revPBE", "as_run": ["Our DFT code strained the relaxed crystal, in revPBE."], "in_general": "The cell is strained slightly along each independent direction, its atoms are relaxed, and the elastic constants are read from the stresses, in the ground state's own method and magnetic order. The moduli are Hill's means for a dense polycrystal at 0 K. They say how a perfect crystal gives at first, and nothing of when it yields or breaks. Our DFT code, VASP or ABINIT gives the forces and stresses, and our own scripts fit the constants to them. Outside our DFT code they also relax the atoms, and they correct VASP's stress for its cutoff."}, "notes": ["Our DFT code strained the relaxed crystal, in revPBE."], "structure": {"cell": {"a": 6.765, "c": 9.936}, "sites": [["Ba", "2a", 0, 0, 0], ["Ti", "2c", "1/3", "2/3", 0], ["Si", "6k", 0.4498, 0.0452, 0.25], ["O", "6k", 0.4126, 0.2713, 0.25], ["O", "12l", 0.0957, 0.4223, 0.1131]], "relaxed_in": "revPBE", "starting_structure": "a measured one from the Crystallography Open Database"}, "values": {"bulk_modulus_in_GPa": 101, "shear_modulus_in_GPa": 54, "Young's_modulus_in_GPa": 139}, "notes_on_the_results": {"notes": ["Elastic constants in GPa (atoms relaxed under strains of about 1%, x along a and y in the plane of a and b): C₁₁ = 168, C₁₂ = 55.9, C₁₃ = 67.4, C₃₃ = 196, C₄₄ = 51.8.", "A polycrystal, by Hill's mean: bulk modulus 101 GPa, shear modulus 54.5 GPa, Young's modulus 139 GPa, Poisson's ratio 0.27."]}, "run_times": {"this_calculation": ["Our DFT code, revPBE relaxation in a fixed cell for the elastic constants, 5 runs (28 atoms, 75 k-points): from 10 s (1 step) to 28 s (6 steps) on 16 vCPUs, summing to 98 s."]}}